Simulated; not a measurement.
{"formula": "SrAs", "space_group": "Pbca", "property": "relaxed structure and formation energy", "method": {"name": "r²SCAN+rVV10", "program": "dft"}, "notes": ["A learned potential took the relaxation's first steps, and DFT finished it. No distortion of lower symmetry was looked for, except any that an order of spins or orbitals brings, so the crystal may be unstable against one.", "The hull is built from a list of measured and predicted phases of these elements, in the same method. Most of those were relaxed by a learned potential and then loosely by DFT, which in a few left the potential's cell as it was.", "The formation energy is relative to fcc Sr (ferromagnetic in r²SCAN+rVV10, unlike the real metal; the moments lower that metal by about 8 meV per Sr atom) and grey As."], "caution": "Some of these results are doubtful; see the notes after them.", "structure": {"cell": {"a": 5.923, "b": 8.264, "c": 9.838}, "sites": [["Sr", "8c", 0.1257, 0.1892, 0.1185], ["As", "8c", 0.1295, 0.0263, 0.402]], "relaxed_in": "r²SCAN+rVV10", "before_relaxation": {"source": "a calculated one from the Alexandria database", "space_group": "Pbca", "cell": {"a": 5.981, "b": 8.345, "c": 9.917}, "sites": [["Sr", "8c", 0.1257, 0.1893, 0.1176], ["As", "8c", 0.1304, 0.025, 0.4011]]}}, "values": {"formation_energy_eV_per_atom": -1.216, "energy_above_hull_meV_per_atom": 81, "cohesive_energy_eV_per_atom": 3.72, "band_gap_eV": 0.89, "gap_is_direct": false, "least_direct_gap_eV": 0.97, "density_g_per_cm3": 4.48, "volume_Å3_per_atom": 30.1, "magnetic_order": "none", "dimensions_of_bonding": 3, "is_polar": false, "nearest_neighbours_Å": {"As–As": 2.5, "Sr–As": 3.1}, "neighbours": {"Sr": "6 As at 3.10 to 3.28 Å", "As": "1 As at 2.50 Å and 6 Sr at 3.10 to 3.28 Å"}, "shortest_distances_of_other_pairs_Å": {"Sr–Sr": 3.9}, "lowest_mixture_of_other_formulas": [{"formula": "Sr5As4", "space_group": "Cmce", "share_of_atoms": 0.562, "formation_energy_eV_per_atom": -1.361, "structure_is_by_analogy": true}, {"formula": "Sr3As4", "space_group": "Fdd2", "share_of_atoms": 0.438, "formation_energy_eV_per_atom": -1.163, "structure_is_from": "the Materials Project"}], "energy_above_that_mixture_meV_per_atom": 59}, "notes_on_the_results": {"notes": ["Through its 6 As, Sr shares faces with 2 Sr, edges with 7 Sr, and corners with 10 Sr (Sr–As–Sr 106 to 150°).", "The crystal lies 81 meV per atom above another structure of this formula, one from the Materials Project in space group P-62m. That structure has a formation energy of −1.297 eV per atom and 30.6 Å³ per atom, and is listed with 12 atoms in its primitive cell. On its own mesh of k-points, that structure's gap is 0.3 eV in r²SCAN+rVV10 (a full calculation, which looks between those k-points, may find it up to 1 eV narrower, or closed). The Materials Project or the COD lists a sample in that space group.", "No moments survive from a start with parallel spins.", "The band gap is indirect, from Γ to a point near k = (0, 0, 0.42). At their nearest, the two edges' k-points lie 0.27 Å⁻¹ apart. The least direct gap lies at a point near k = (0, 0, 0.41). Here k is in the reciprocal axes of the conventional cell.", "At its size, the gap in r²SCAN+rVV10 is typically 20 to 40% too narrow, by our tests, and can be under half the real one."], "on_the_method": {"known_error": "On compounds with a large volume per atom in our tests, it missed measured formation enthalpies by 0.06 eV per atom and volumes by 1.7% on average. Its competing phases and elements may have used any of our builds. Put on one zero, their energies agreed within 0.13 meV per atom in nine of ten, but about one magnetic run in fifty ended in another state."}}, "run_times": {"relaxation_and_ground_state": ["The learned potential PET-MAD, first guess at the structure, which DFT may not use (16 atoms): 9 s on 4 vCPUs (Intel Xeon).", "r²SCAN+rVV10 single point (16 atoms, 24 k-points, spin-polarised): 29 s on 4 vCPUs (Intel Xeon).", "r²SCAN+rVV10 single point (16 atoms, 90 k-points): 18 s on 16 vCPUs (Intel Xeon).", "r²SCAN+rVV10 relaxation (16 atoms, 54 k-points, 5 steps): 18 s on 16 vCPUs (Intel Xeon).", "r²SCAN+rVV10 single point with band energies, 3 runs (16 atoms, 54 k-points): from 9 s (bands at 73 k-points) to 13 s (bands at 7 k-points) on 16 vCPUs, summing to 34 s.", "Together these used 21 vCPU-minutes."]}}